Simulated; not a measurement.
{"defect": "H in place of O", "place": "2.0 Å from the electrode's outer plane at interface 1", "stack": "monoclinic HfO₂(001) between TiN(111) electrodes", "series": ["H in place of O, in a stack of monoclinic HfO₂(001) between TiN(111) electrodes, by its depth", "Impurities in place of O at interface 1, in a stack of monoclinic HfO₂(001) between TiN(111) electrodes, by the element", "H in place of O at the interface, for monoclinic HfO₂ between electrodes, by the electrode"], "model": "The clean cell has 356 atoms and an area of 159 Å², with sides of 15.3 and 10.4 Å. It repeats the electrode and the oxide with no vacuum, so it's a shorted capacitor with two interfaces, whose outer planes of metal are 18.3 Å apart. The electrode is 7 atomic planes of rock-salt TiN(111), ending in Ti. It's strained by +2.5% and 0.0% in the plane, to fit the oxide, which has r²SCAN's lattice. The oxide has its exact formula, with no further oxygen for the electrode. From interface 1 to 2, its planes of 12 cations have 12, 24, 24, 24, 24, 24 and 12 O atoms before, between and after them. The learned potential PET-MAD annealed its faces from 2200 K, with springs that kept the electrode whole and the layers from mixing. r²SCAN took the lowest of 3 such stacks, tried 28 local disturbances on it (none of the last round lowered it by over 0.06 eV), and relaxed its atoms and period. It is one model, and a real interface has many structures.", "method": "Plane-wave PAW DFT, with waves that fade out about a cutoff of 510 eV and end at 561, a shifted 2×2×1 k-mesh and 0.2 eV of Gaussian smearing, extrapolated to none. The meta-GGA r²SCAN relaxed all the atoms. The screened hybrid HSE06, the meta-GGA LAK and the GGA PBEsol are single points on its structures. Each functional's last run had a search for lower electronic states, and a free spin unless a note says otherwise. A hybrid gives the oxide the widest gap of these, and is the least suited to the metal. The learned potential PET-MAD relaxed 15 starts at this site. r²SCAN relaxed 3 of the resulting forms. Before r²SCAN's lowest form was chosen, another learned potential relaxed 64 distortions of the best so far, and r²SCAN relaxed 3 of the new forms that it gave. The lattice is the clean stack's. Every formation energy includes r²SCAN's step to a 4×4×1 mesh, which is −0.01 eV. The oxide's band edges are its bulk's in the same functional, lined up by the potential at its inner atoms. The cell is neutral, so any charge on the defect comes from the electrodes, whose Fermi level sets it. Every value is for this cell's 6.3 × 10¹³ defects per cm², with no correction to a lone defect. Inside the oxide that density favours smaller charges, lowers a positive defect's levels and raises a negative one's. No value has vibrations or temperature.", "known_errors": "Against 10 measured barriers for electrons, in stacks with stoichiometric interfaces, HSE06 was 1.34 eV off on average (42% of their size), mostly too low. That failed our check, as it did no better between like cases than predicting no change. Against 8 measured barriers for electrons, in stacks with oxidised interfaces, HSE06 was 0.80 eV off on average (25% of their size), mostly too low. That failed our check, as it did no better between like cases than predicting no change. A defect's shift of the barrier had the measured sign in 9 of 9 cases in HSE06, as a median over sites, though 7 of those medians were under 0.1 eV. No formation energy or size of a shift was checked. Where this model's barriers differ from a real gate's, a defect inside the oxide can take another charge there, and its energy differs by about its charge times that. In r²SCAN, doubling the cell's area (at one k-point) lowered the formation energies of charged defects inside the oxide by 0.07 to 0.21 eV in HfO₂ (four cases, averaging 3.5% of their mean size) and by 0.4 to 0.5 eV in SiO₂ (three, 23%). It moved two in amorphous Al₂O₃ by −0.1 and +0.7 eV, the second of which had rebuilt the small cell's glass, and two at an interface by up to 0.06 eV. A harder search, from other random starts, agreed within 0.02 eV in 22 of 23 sampled cases, and lowered one O vacancy in a glass by 1.4 eV (23%). Both used only PET-MAD. Further starts from another learned potential lowered 5 of 50 cases by over 0.1 eV, by a median of 0.4 eV (19%) and up to 4.8, and the method says whether this case had those. No search annealed, so a lower form can still be missed, above all in a glass.", "notes": ["In PBEsol the oxide's inner atoms hold a little charge at the Fermi level, in the tails of the electrode's states or in states of their own.", "HSE06 gave no result. It ran out of memory or crashed, on the largest machine too."], "conventions": "A formation energy exchanges atoms with H₂ molecules and O₂ molecules. Edges and peaks count from the Fermi level, and the near atoms' places from the defect, with z rising through the oxide from interface 1 to 2. The barrier runs from the Fermi level to the oxide's conduction edge. The bands' shift fades towards a far electrode because the two are shorted. The barrier's shift follows that of the bands back to the nearer interface, and a positive one raises the electrode's effective work function. A peak is one in the density of Kohn–Sham states on the oxide's atoms near the defect, between −5 and +2.8 eV, and isn't a charge transition level. An orbital of both spins that lay wholly on those atoms would count as two states.", "the_site_in_the_clean_stack_in_r²SCAN": [{"atom": "O150", "bonds_angstrom": ["Hf 1.99", "Hf 2.00", "Ti 2.04"], "bader_charge": -1.35}], "formation_energy_eV": {"LAK": 4.93, "r²SCAN": 5.03, "PBEsol": 4.78}, "electron_barrier_of_the_clean_interface_eV": {"LAK": 0.58, "r²SCAN": 0.5, "PBEsol": 0.34}, "shift_of_that_barrier_eV": {"LAK": -0.06, "r²SCAN": -0.05, "PBEsol": -0.05}, "agreement_of_the_functionals": {"formation_energy": "the same sign in all, with a spread of 0.25 eV, or 5% of its mean size", "shift_of_the_barrier": "the same sign in all, with a spread of 0.01 eV"}, "relaxed_structure": {"r²SCAN": {"bonds_angstrom": {"H357": {"Ti134": 1.93, "Hf156": 2.02, "Hf162": 2.12}}, "largest_move_of_a_host_atom_angstrom": {"within 5 Å": 0.26, "beyond": 0.13}, "near_atoms_angstrom": {"H357": [0.0, 0.0, 0.0], "Ti134": [-0.2, -0.09, -1.92], "Hf156": [-1.65, -1.03, 0.54], "Hf162": [1.11, 1.63, 0.76], "O186": [0.21, 0.6, 2.51], "O168": [-0.48, -2.46, 1.3], "O167": [-0.52, 2.66, 1.27], "O174": [-2.47, 0.43, 1.76], "O172": [2.58, 0.48, 1.7], "O142": [2.79, -1.92, -0.7], "Ti139": [1.4, 2.42, -2.06], "N114": [-0.19, 1.56, -3.12], "Ti138": [2.86, -0.23, -2.02], "N117": [1.31, -1.01, -3.11], "Ti135": [-1.73, 2.44, -1.99], "N113": [-1.7, -1.04, -3.12], "Ti137": [1.42, -2.73, -2.06]}}}, "other_minima_without_the_electronic_search": {"r²SCAN": [{"eV_higher": 0.26, "bonded_to": "three Ti and one Hf"}, {"eV_higher": 0.33, "bonded_to": "three Ti and one Hf"}, {"eV_higher": 0.73, "bonded_to": "two Hf and one Ti"}]}, "electrons": {"LAK": {"oxide_edges_nearest_the_defect_in_the_clean_stack_eV": {"valence": -4.22, "conduction": 0.58}, "those_edges_as_the_layer_of_defects_shifts_them_eV": {"valence": -4.25, "conduction": 0.56}, "peaks_that_it_adds_in_that_gap": [{"eV": -1.71, "state": "filled", "states_on_the_near_atoms": 0.6, "mostly_on": ["H357", "Hf156"]}], "bader_electrons_gained_by_the_electrode": 0.0, "bader_charges": {"H357": -0.75, "Ti134": 1.37, "Hf156": 1.84, "Hf162": 2.02}, "their_changes_from_the_clean_stack": {"Ti134": -0.12, "Hf156": -0.21, "Hf162": -0.19}, "spin_on_the_near_atoms_muB": 0.03, "shift_of_the_oxide's_bands_eV_by_distance_from_that_interface": {"4 Å": -0.03, "7 Å": -0.04, "9 Å": -0.02, "12 Å": -0.01, "15 Å": 0.0}}, "r²SCAN": {"oxide_edges_nearest_the_defect_in_the_clean_stack_eV": {"valence": -4.09, "conduction": 0.5}, "those_edges_as_the_layer_of_defects_shifts_them_eV": {"valence": -4.11, "conduction": 0.47}, "peaks_that_it_adds_in_that_gap": [{"eV": -1.58, "state": "filled", "states_on_the_near_atoms": 0.6, "mostly_on": ["H357", "Hf156"]}], "bader_electrons_gained_by_the_electrode": 0.08, "bader_charges": {"H357": -0.72, "Ti134": 1.28, "Hf156": 1.85, "Hf162": 2.0}, "their_changes_from_the_clean_stack": {"Ti134": -0.13, "Hf156": -0.18, "Hf162": -0.16}, "spin_on_the_near_atoms_muB": 0.01, "shift_of_the_oxide's_bands_eV_by_distance_from_that_interface": {"4 Å": -0.03, "7 Å": -0.03, "9 Å": -0.02, "12 Å": -0.01, "15 Å": 0.0}}, "PBEsol": {"oxide_edges_nearest_the_defect_in_the_clean_stack_eV": {"valence": -3.63, "conduction": 0.34}, "those_edges_as_the_layer_of_defects_shifts_them_eV": {"valence": -3.66, "conduction": 0.32}, "peaks_that_it_adds_in_that_gap": [{"eV": -1.36, "state": "filled", "states_on_the_near_atoms": 0.6, "mostly_on": ["H357", "Hf156"]}], "bader_electrons_gained_by_the_electrode": 0.13, "bader_charges": {"H357": -0.68, "Ti134": 1.17, "Hf156": 1.8, "Hf162": 1.95}, "their_changes_from_the_clean_stack": {"Ti134": -0.15, "Hf156": -0.16, "Hf162": -0.14}, "spin_on_the_near_atoms_muB": 0.0, "shift_of_the_oxide's_bands_eV_by_distance_from_that_interface": {"4 Å": -0.03, "7 Å": -0.03, "9 Å": -0.02, "12 Å": -0.01, "15 Å": 0.0}}}, "run_times": ["search of the defect's forms with the learned potential PET-MAD (356 atoms): 214 s on 16 vCPUs (Intel Xeon).", "relaxation with r²SCAN, 5 runs (356 atoms): 173 to 5,410 s each on 32 vCPUs (AMD EPYC, AMD EPYC 9755).", "single point with r²SCAN (356 atoms): 2,931 s on 32 vCPUs (AMD EPYC).", "relaxations with a learned potential, and not DFT (356 atoms): 14 s on one shared H100.", "relaxation with r²SCAN, 3 runs (356 atoms): 57 to 72 s each on one H100.", "single point with r²SCAN, 2 runs (356 atoms): 105 to 129 s each on one H100.", "single point with r²SCAN (356 atoms): 140 s on one H200.", "single point with HSE06 (356 atoms): 3,213 s on one H200.", "single point with HSE06, with no result as it ran out of memory: 1,390 s on one H100.", "run in the DFT code that needed a larger machine (356 atoms): 8,668 s on 60 vCPUs (AMD EPYC).", "single point with LAK (356 atoms): 3,915 s on 32 vCPUs (AMD EPYC).", "single point with LAK (356 atoms): 159 s on one H100.", "single point with PBEsol (356 atoms): 675 s on 32 vCPUs (AMD EPYC).", "single point with PBEsol (356 atoms): 55 s on one H100."]}